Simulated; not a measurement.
{"formula": "Sc3In2Al", "space_group": "P4/mmm", "property": "Bader charges", "method": {"name": "r²SCAN, with Bader's analysis of the density", "program": "our DFT code", "known_error": "In our tests on over 100 crystals, our DFT code's and VASP's mean charges of an element differed by 0.01 e in the median, and by about 0.3 e at most, in perchlorates, where our DFT code's match a calculation with all the electrons."}, "notes": ["A Bader charge is not an oxidation state: in a salt it's usually smaller, and in an alloy it also counts how the atoms share the space.", "Our own script averages the atoms' charges, and gives any maximum of the density on a bond between two like atoms of a non-metal or metalloid to those atoms.", "Electrons between the atoms, as in an electride, count as an atom's unless the density has a maximum there.", "The remaining notes are on the crystal's structure and ground state.", "r²SCAN can give a metal moments that are too large, or that the real one lacks, and can choose the wrong order."], "caution": "The crystal's structure or ground state is in some doubt; see the notes after the results.", "structure": {"cell": {"a": 3.152, "c": 12.867}, "sites": [["Sc", "1a", 0, 0, 0], ["Sc", "2g", 0, 0, 0.3447], ["In", "2h", 0.5, 0.5, 0.1712], ["Al", "1d", 0.5, 0.5, 0.5]], "relaxed_in": "r²SCAN", "starting_structure": "a calculated one from the Alexandria database"}, "values": {"mean_charges_e": {"Sc": 1.26, "In": -1.2, "Al": -1.36}, "mean_basin_volumes_Å3": {"Sc": 13.5, "In": 30.0, "Al": 27.4}}, "ground_state": {"method": "r²SCAN", "program": "our DFT code", "energy_above_hull_meV_per_atom": 7, "magnetic_order": "antiferromagnetic", "kind_of_order_is_decided_in_this_method": false}, "notes_on_the_results": {"notes": ["The remaining notes are on the crystal's structure and ground state.", "The magnetic order is undecided, since the lowest states are too close to rank with confidence."]}, "run_times": {"this_property": ["Our DFT code, r²SCAN single point with Bader charges (12 atoms, 338 k-points, spin-polarised): 22 s on 16 vCPUs (AMD EPYC)."]}}